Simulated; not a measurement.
{"formula": "C14H20O8", "space_group": "C2", "property": "spin–orbit splittings at the band edges", "method": {"name": "r²SCAN with spin–orbit coupling", "program": "dft", "known_error": "In our tests on 11 semiconductors with no atom heavier than tellurium, r²SCAN's split-off energies were typically 5% under the measured ones (in Carrier and Wei, arXiv:cond-mat/0403409), while its gaps are usually too narrow, and its spin splittings have had only one test against measurement (Sakano et al., arXiv:1205.3005)."}, "notes": ["The bands, and so the gap, were made self-consistent with spin–orbit coupling, with no atom moved.", "Coordinates of k are in the reciprocal axes of the conventional cell.", "The remaining notes are on the crystal's structure and ground state.", "In a crystal of molecules, the gap in r²SCAN+rVV10 was typically 35 to 45% narrower than by G₀W₀ in our tests."], "structure": {"cell": {"a": 16.671, "b": 5.097, "c": 8.366, "beta": 93.39}, "sites": [["C", "4c", -0.0019, -0.0206, 0.255], ["C", "4c", 0.087, 0, 0.691], ["C", "4c", 0.1154, 0.2828, 0.6599], ["C", "4c", 0.118, 0.0389, 0.423], ["C", "4c", 0.1511, 0.5146, 0.0741], ["C", "4c", 0.1599, 0.4039, 0.802], ["C", "4c", 0.1636, 0.2557, 0.5118], ["H", "4c", -0.0023, 0.0292, 0.1276], ["H", "4c", 0.0183, 0.7764, 0.2716], ["H", "4c", 0.0623, 0.4032, 0.6307], ["H", "4c", 0.1083, 0.4795, 0.1647], ["H", "4c", 0.1273, 0.9038, 0.7816], ["H", "4c", 0.1527, 0.9269, 0.3397], ["H", "4c", 0.1647, 0.4365, 0.443], ["H", "4c", 0.1619, 0.7236, 0.0576], ["H", "4c", 0.2077, 0.4153, 0.1064], ["H", "4c", 0.2251, 0.1928, 0.5429], ["O", "4c", 0.0505, 0.1555, 0.3413], ["O", "4c", 0.0951, 0.8628, 0.5426], ["O", "4c", 0.1145, 0.4023, 0.9292], ["O", "4c", 0.2272, 0.495, 0.8051]], "relaxed_in": "r²SCAN+rVV10", "starting_structure": "a measured one from the Crystallography Open Database"}, "values": {"r²SCAN_gap_without_the_coupling_eV": 5.04, "r²SCAN_gap_with_the_coupling_eV": 5.04, "valence_top_at": "near k = (0.92, 0.42, 0)", "conduction_bottom_at": "near k = (0.33, 0, −0.33)", "valence_spin_splitting_meV": 0, "conduction_spin_splitting_meV": 0}, "ground_state": {"method": "r²SCAN+rVV10", "program": "dft", "energy_above_hull_meV_per_atom": 222, "magnetic_order": "none"}, "notes_on_the_results": {"notes": ["Without the coupling, neither edge is a threefold level that lies clear of the other bands, so no split-off energy is given.", "Spins at the valence edge: the band's two branches lie within 1 meV of each other. The edge lies 0.188 Å⁻¹ from the zone-boundary point k = (0.5, 0.5, 0), where time reversal makes them meet, and 3.4 meV higher than the band there. That is more than the splitting, so the edge has been moved by something else, and no linear coefficient describes it.", "Spins at the conduction edge: the band's two branches lie within 1 meV of each other. The edge lies 0.183 Å⁻¹ from the zone-boundary point k = (0, 0, 0.5), where time reversal makes them meet, and 3.5 meV lower than the band there. That is more than the splitting, so the edge has been moved by something else, and no linear coefficient describes it.", "The remaining notes are on the crystal's structure and ground state.", "Its volume ends 6% smaller than in the measured structure from which it began. The calculation leaves out thermal and zero-point expansion."]}, "run_times": {"this_property": ["r²SCAN single point (42 atoms, 24 k-points): 28 s on 4 vCPUs (Intel Xeon).", "r²SCAN single point (42 atoms, 128 k-points): 12 s on 16 vCPUs (AMD EPYC).", "r²SCAN single point with band energies, 3 runs (42 atoms, 24 k-points): from 8 s (bands at 26 k-points) to 15 s (bands at 50 k-points) on 16 vCPUs (AMD EPYC), summing to 34 s.", "r²SCAN+SOC single point with band energies (42 atoms, 24 k-points, with a search for the band edges over many further k-points): 48 s on 16 vCPUs (AMD EPYC).", "Together these used 27 vCPU-minutes."]}}